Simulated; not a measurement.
{"material": "amorphous Ni₅₂Hf₃₅Al₁₃", "nominal_atomic_percent": {"Al": 13.0, "Hf": 35.0, "Ni": 52.0}, "how_its_cells_were_made": "The learned potential PET-MAD-S 1.6 cooled 6 melts of about 100 atoms (starting temperature 2400 to 2700 K) at 26 to 29 K/ps, with its pressure corrected to DFT's, to 45% of their starting temperature, and then to 300 K in a few ps. VASP, in r²SCAN at one k-point, without spin, then relaxed each glass's atoms and volume at 0 K. So fast a quench leaves more disorder than a real glass has, and the composition may really crystallise or unmix.", "cell": "Number 4 of 6. One cell's values scatter about the glass's.", "atoms_in_the_cell": {"Al": 14, "Hf": 36, "Ni": 54}, "structure": {"method": "A learned potential's quench, relaxed in r²SCAN by VASP.", "cubic_cell_side_angstrom": 11.521, "positions_angstrom": {"Al": [[3.99, 0.59, 10.15], [10.35, 0.19, 8.18], [2.87, 1.98, 8.13], [8.76, 7.36, 5.72], [5.1, 5.3, 2.25], [5.69, 4.86, 9.56], [0.72, 7.28, 10.62], [9.67, 4.33, 8.26], [8.66, 5.78, 0.72], [3.66, 4.07, 4.19], [2.1, 7.69, 4.89], [1.05, 3.41, 4.34], [9.59, 8.28, 3.22], [4.01, 6.83, 6.49]], "Hf": [[8.2, 1.92, 9.39], [10.45, 3.55, 10.93], [7.72, 3.82, 2.71], [5.58, 2.63, 11.32], [11.27, 5.93, 5.08], [5.92, 7.15, 11.26], [4.69, 4.08, 6.98], [6.81, 7.2, 3.55], [2.75, 1.16, 3.49], [1.63, 2.36, 10.72], [4.16, 9.8, 4.34], [9.04, 8.0, 10.36], [6.23, 8.74, 6.4], [7.76, 6.46, 8.24], [3.15, 6.34, 9.22], [8.72, 1.21, 4.67], [9.77, 1.55, 1.83], [0.88, 9.76, 6.85], [0.6, 1.4, 6.34], [1.13, 4.33, 8.13], [2.63, 4.04, 1.48], [5.63, 2.02, 4.63], [7.39, 10.41, 2.89], [7.87, 11.11, 7.26], [0.99, 10.0, 3.56], [3.21, 7.52, 2.25], [0.86, 0.12, 0.95], [3.56, 10.36, 1.28], [6.88, 9.93, 11.36], [4.47, 9.34, 9.36], [8.32, 4.37, 5.67], [10.93, 7.11, 7.97], [11.09, 4.87, 2.1], [11.4, 9.86, 9.92], [4.82, 0.17, 7.16], [9.85, 10.03, 0.94]], "Ni": [[8.82, 10.62, 9.76], [10.87, 8.55, 5.31], [8.06, 0.58, 0.13], [3.13, 8.07, 11.23], [3.5, 3.74, 9.72], [1.9, 8.61, 8.98], [8.16, 3.03, 0.36], [6.0, 4.58, 4.39], [7.1, 1.46, 2.17], [11.5, 1.04, 3.82], [3.48, 9.08, 6.96], [10.54, 7.37, 0.93], [8.49, 9.69, 5.06], [1.02, 9.03, 0.92], [10.98, 3.71, 6.33], [10.35, 11.04, 5.84], [11.05, 2.42, 8.72], [6.3, 0.04, 9.44], [6.4, 6.19, 6.1], [1.44, 4.92, 10.73], [9.18, 5.88, 3.49], [2.27, 10.38, 10.63], [5.56, 0.32, 0.62], [0.97, 0.56, 9.18], [10.44, 0.8, 10.74], [7.04, 9.03, 8.9], [5.4, 7.11, 8.37], [7.25, 3.87, 7.92], [0.75, 2.47, 1.99], [2.62, 11.38, 5.81], [6.44, 4.83, 0.47], [8.0, 8.11, 1.33], [10.44, 5.85, 10.16], [3.32, 1.5, 0.94], [6.86, 1.87, 6.71], [5.12, 0.25, 2.89], [1.87, 5.58, 3.47], [2.3, 5.08, 5.93], [4.35, 6.44, 4.27], [0.39, 7.51, 3.05], [3.95, 5.57, 0.03], [5.4, 2.33, 8.74], [9.45, 9.11, 7.64], [1.66, 7.06, 7.14], [2.98, 2.44, 5.79], [9.31, 2.03, 6.97], [10.03, 10.77, 3.36], [10.12, 3.36, 3.99], [4.95, 2.87, 2.35], [5.53, 8.8, 1.85], [6.37, 11.11, 5.17], [8.08, 4.74, 10.14], [2.7, 10.96, 8.3], [1.38, 6.38, 1.13]]}}, "density": {"method": "The volume that VASP's r²SCAN gave after the learned potential's quench.", "known_error": "Against 31 measured amorphous metals it was 3% high on average, and its root-mean-square error in a change was 9%.", "g_per_cm3": 10.8}, "resistivity": {"method": "Calculated by the Kubo–Greenwood formula, in r²SCAN without spin, by our plane-wave PAW DFT code, at 500 eV on a shifted 3×3×3 mesh. The formula's delta function is broadened to a half-width of 0.1 eV at 1/e of its height. The conductivity is averaged over the axes. The structure is VASP's relaxed one, with no thermal motion, so the temperature enters only by the Fermi function. Spin–orbit coupling, localisation beyond the cell, and a real sample's impurities, voids and surfaces are left out.", "known_error": "It narrowly missed our bar on 93 measured amorphous metals with under 40% of Mn, Fe and Co. It was about 10% low on average, and the root-mean-square error of the logarithm was 26% (32% among films), against 53% for one constant. By a split made afterwards, the 71 that are based on transition metals give 21% against 28%, with 83% of clearly different pairs in the right order, where our bar is 85%. All ten that measure over 300 µΩ cm came out at 0.4 to 0.7 of that. Only one of the 93 held nitrogen, and none was a boride or phosphide of an early transition metal.", "at_300_k_microohm_cm": 157.0, "at_other_broadenings_microohm_cm": {"0.05 eV": 166.0, "0.2 eV": 165.0, "0.4 eV": 172.0}, "notes_on_the_results": {"cautions": ["Among the checked alloys that were calculated at 100 to 200 µΩ cm, one constant did as well as this method (22%), so a small difference from another such alloy may not be real."]}}, "density_of_states": {"method": "Our sums over the same levels, in r²SCAN without spin, by our plane-wave PAW DFT code, each broadened by exp(−x²/s²) with s = 0.15 eV, and counting both spins.", "known_error": "It wasn't checked against measurements. A measured Sommerfeld coefficient is larger than the bare one, by the electrons' coupling to vibrations and spins.", "at_the_fermi_level_per_ev_and_atom": 0.66}, "run_times": ["r²SCAN ground state and Kubo–Greenwood sums in our DFT code (104 atoms): 452 s on 16 vCPUs (AMD EPYC)."]}